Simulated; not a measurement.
{"material": "amorphous Y₀.₇Ta₀.₃O₁.₈ on GaN", "family": "amorphous insulators on GaN and silicon carbide", "design": {"channel": "GaN", "host": "Y", "guest": "Ta", "share": 0.3, "nitrogen": 0}, "what": "one periodic stack of amorphous Y₀.₇Ta₀.₃O₁.₈ and GaN(0001), with two interfaces", "formula": "Ga120Ta11Y25H18N120O74", "method": "Quenched from the melt with the learned potential PET-MAD, and partly relaxed in r²SCAN with the channel's inner planes held. The barriers use this stack's line-up, HSE06 edges for the channel, and dielectric-dependent PBE0 edges for the vibrating glass. The channel is two mirrored halves, whose backs are capped with hydrogen and face each other across a gap.", "check_against_measurements": {"summary": "Barriers for holes were compared with 18 photoemission values from three groups, mostly of simple oxides on GaN. A change of insulator within one group's values was 0.63 eV off, against 1.03 eV for predicting no change, but among the metal oxides alone it was hardly better than predicting no change. Barriers for electrons failed the same check (1.6 eV off, no better than no change), and oxynitrides, the interface's own dipole and the other properties are unchecked.", "properties": {"barrier for holes": {"bar": "missed, with an error in a change of 0.63 eV, where 0.5 was allowed and predicting no change gives 1.03", "least_change_taken_as_resolved": "0.65 eV"}}, "failed": {"barrier for electrons": "an error in a change of 1.63 eV, against a bar of 0.50 and 1.60 for predicting no change"}}, "known_limit": "Against 12 measured cases on GaN and SiC, ten of this method's conduction edges were within about 0.8 eV, as often high as low. MgO's was about 3 eV too low, and that of an oxide of Al and Ti 1.5 eV too high. So a change in the barrier for electrons between insulators was no better than predicting none.", "caveats": ["By our own rule, a cell is partly crystallised if its cations' strongest Bragg peak is over half a perfect crystal's. Glassy ones have 0.15 to 0.4 of it, and some lie between.", "The hybrid's gaps of these glasses can miss those of real films by about 2 eV either way. Silica's is 9.9 eV against a measured 8.9 (Afanas'ev and Stesmans, 2000), and MgO's barriers on GaN are 2.3 eV for holes and 0.1 for electrons, against a measured 1.2 and 2.8 (Supardan and colleagues, 2019)."], "quench_ps": 13.8, "partly_crystallised": false, "strongest_bragg_peak_of_the_cations": 0.46, "barriers_ev": {"electrons": 1.303, "holes": 1.415}, "r2scan_gap_at_one_k_point_ev": 2.095, "largest_force_left_ev_angstrom": 0.118, "structure_from_learned_potential": {"lattice_angstrom": [[9.567, 5.524, 0.0], [-9.567, 5.524, 0.0], [0.0, 0.0, 45.861]], "sites_fractional": [["Ga", 0.0061, 0.5128, 0.6141], ["Ga", 0.1685, 0.8456, 0.6112], ["Ga", 0.0044, 0.01, 0.6083], ["Ga", 0.1738, 0.3404, 0.6119], ["Ga", 0.3352, 0.6732, 0.612], ["Ga", 0.3374, 0.1717, 0.6119], ["Ga", 0.5079, 0.5027, 0.6126], ["Ga", 0.6695, 0.8362, 0.6099], ["Ga", 0.5072, 0.0013, 0.6137], ["Ga", 0.6683, 0.3325, 0.6141], ["Ga", 0.8398, 0.6775, 0.6125], ["Ga", 0.8387, 0.1741, 0.6123], ["N", 0.1695, 0.676, 0.5983], ["N", 0.341, 0.0056, 0.5985], ["N", 0.1735, 0.1752, 0.5968], ["N", 0.3411, 0.5074, 0.5987], ["N", 0.5017, 0.8361, 0.5973], ["N", 0.5055, 0.3371, 0.598], ["N", 0.6716, 0.6696, 0.5976], ["N", 0.8348, 0.0067, 0.5971], ["N", 0.6708, 0.17, 0.5984], ["N", 0.8355, 0.5052, 0.6001], ["N", 0.0017, 0.8399, 0.5965], ["N", 0.0056, 0.3434, 0.5991], ["Ga", 0.1668, 0.6675, 0.5556], ["Ga", 0.335, 0.0008, 0.5557], ["Ga", 0.1685, 0.1684, 0.5547], ["Ga", 0.3349, 0.5012, 0.5557], ["Ga", 0.4997, 0.8339, 0.5552], ["Ga", 0.5011, 0.3339, 0.5556], ["Ga", 0.6672, 0.6665, 0.5552], ["Ga", 0.833, 0.0011, 0.5547], ["Ga", 0.6668, 0.167, 0.5558], ["Ga", 0.8334, 0.5002, 0.5564], ["Ga", 0.9999, 0.8332, 0.5545], ["Ga", 0.0007, 0.3349, 0.5559], ["N", 0.0, 0.5, 0.5412], ["N", 0.1667, 0.8333, 0.5412], ["N", 0.0, 0.0, 0.5412], ["N", 0.1667, 0.3333, 0.5412], ["N", 0.3333, 0.6667, 0.5412], ["N", 0.3333, 0.1667, 0.5412], ["N", 0.5, 0.5, 0.5412], ["N", 0.6667, 0.8333, 0.5412], ["N", 0.5, 0.0, 0.5412], ["N", 0.6667, 0.3333, 0.5412], ["N", 0.8333, 0.6667, 0.5412], ["N", 0.8333, 0.1667, 0.5412], ["Ga", 0.0, 0.5, 0.4985], ["Ga", 0.1667, 0.8333, 0.4985], ["Ga", 0.0, 0.0, 0.4985], ["Ga", 0.1667, 0.3333, 0.4985], ["Ga", 0.3333, 0.6667, 0.4985], ["Ga", 0.3333, 0.1667, 0.4985], ["Ga", 0.5, 0.5, 0.4985], ["Ga", 0.6667, 0.8333, 0.4985], ["Ga", 0.5, 0.0, 0.4985], ["Ga", 0.6667, 0.3333, 0.4985], ["Ga", 0.8333, 0.6667, 0.4985], ["Ga", 0.8333, 0.1667, 0.4985], ["N", 0.1667, 0.6667, 0.4846], ["N", 0.3333, 1.0, 0.4846], ["N", 0.1667, 0.1667, 0.4846], ["N", 0.3333, 0.5, 0.4846], ["N", 0.5, 0.8333, 0.4846], ["N", 0.5, 0.3333, 0.4846], ["N", 0.6667, 0.6667, 0.4846], ["N", 0.8333, 1.0, 0.4846], ["N", 0.6667, 0.1667, 0.4846], ["N", 0.8333, 0.5, 0.4846], ["N", 0.0, 0.8333, 0.4846], ["N", 1.0, 0.3333, 0.4846], ["Ga", 0.1667, 0.6667, 0.4419], ["Ga", 0.3333, 1.0, 0.4419], ["Ga", 0.1667, 0.1667, 0.4419], ["Ga", 0.3333, 0.5, 0.4419], ["Ga", 0.5, 0.8333, 0.4419], ["Ga", 0.5, 0.3333, 0.4419], ["Ga", 0.6667, 0.6667, 0.4419], ["Ga", 0.8333, 1.0, 0.4419], ["Ga", 0.6667, 0.1667, 0.4419], ["Ga", 0.8333, 0.5, 0.4419], ["Ga", 0.0, 0.8333, 0.4419], ["Ga", 1.0, 0.3333, 0.4419], ["N", 0.0, 0.5, 0.4279], ["N", 0.1667, 0.8333, 0.4279], ["N", 0.0, 0.0, 0.4279], ["N", 0.1667, 0.3333, 0.4279], ["N", 0.3333, 0.6667, 0.4279], ["N", 0.3333, 0.1667, 0.4279], ["N", 0.5, 0.5, 0.4279], ["N", 0.6667, 0.8333, 0.4279], ["N", 0.5, 0.0, 0.4279], ["N", 0.6667, 0.3333, 0.4279], ["N", 0.8333, 0.6667, 0.4279], ["N", 0.8333, 0.1667, 0.4279], ["Ga", 0.0, 0.5, 0.3853], ["Ga", 0.1667, 0.8333, 0.3853], ["Ga", 0.0, 0.0, 0.3853], ["Ga", 0.1667, 0.3333, 0.3853], ["Ga", 0.3333, 0.6667, 0.3853], ["Ga", 0.3333, 0.1667, 0.3853], ["Ga", 0.5, 0.5, 0.3853], ["Ga", 0.6667, 0.8333, 0.3853], ["Ga", 0.5, 0.0, 0.3853], ["Ga", 0.6667, 0.3333, 0.3853], ["Ga", 0.8333, 0.6667, 0.3853], ["Ga", 0.8333, 0.1667, 0.3853], ["N", 0.1667, 0.6667, 0.3713], ["N", 0.3333, 1.0, 0.3713], ["N", 0.1667, 0.1667, 0.3713], ["N", 0.3333, 0.5, 0.3713], ["N", 0.5, 0.8333, 0.3713], ["N", 0.5, 0.3333, 0.3713], ["N", 0.6667, 0.6667, 0.3713], ["N", 0.8333, 1.0, 0.3713], ["N", 0.6667, 0.1667, 0.3713], ["N", 0.8333, 0.5, 0.3713], ["N", 0.0, 0.8333, 0.3713], ["N", 1.0, 0.3333, 0.3713], ["H", 0.3333, 1.0, 0.3491], ["H", 0.1667, 0.1667, 0.3491], ["H", 0.3333, 0.5, 0.3491], ["H", 0.5, 0.8333, 0.3491], ["H", 0.6667, 0.6667, 0.3491], ["H", 0.6667, 0.1667, 0.3491], ["H", 0.8333, 0.5, 0.3491], ["H", 0.0, 0.8333, 0.3491], ["H", 1.0, 0.3333, 0.3491], ["Ga", 0.9981, 0.4994, 0.0033], ["Ga", 0.1666, 0.8325, 0.0026], ["Ga", 0.0048, 0.002, 0.0004], ["Ga", 0.16, 0.3308, 0.9983], ["Ga", 0.3352, 0.664, 0.002], ["Ga", 0.3339, 0.1652, 0.9966], ["Ga", 0.4969, 0.4956, 0.9981], ["Ga", 0.668, 0.8344, 0.9982], ["Ga", 0.4986, 0.9984, 0.9973], ["Ga", 0.6674, 0.3274, 0.9986], ["Ga", 0.8318, 0.6654, 0.0078], ["Ga", 0.8305, 0.161, 0.0004], ["N", 0.1684, 0.6654, 0.015], ["N", 0.3338, 0.9997, 0.0135], ["N", 0.1707, 0.1695, 0.0133], ["N", 0.3305, 0.4963, 0.0139], ["N", 0.5006, 0.8328, 0.013], ["N", 0.5012, 0.331, 0.0124], ["N", 0.6639, 0.6656, 0.0132], ["N", 0.8347, 0.9958, 0.0142], ["N", 0.6635, 0.1604, 0.0141], ["N", 0.8295, 0.4973, 0.015], ["N", 0.9996, 0.832, 0.0153], ["N", 0.9953, 0.3313, 0.0147], ["Ga", 0.1676, 0.6667, 0.0574], ["Ga", 0.3352, 0.0017, 0.056], ["Ga", 0.1686, 0.168, 0.0558], ["Ga", 0.3325, 0.4987, 0.0563], ["Ga", 0.5006, 0.8346, 0.056], ["Ga", 0.4998, 0.3326, 0.0553], ["Ga", 0.6637, 0.6666, 0.0568], ["Ga", 0.8334, 0.9994, 0.0564], ["Ga", 0.666, 0.1654, 0.0562], ["Ga", 0.832, 0.4974, 0.0578], ["Ga", 0.0014, 0.835, 0.058], ["Ga", 0.9998, 0.332, 0.0568], ["N", 0.0, 0.5, 0.0706], ["N", 0.1667, 0.8333, 0.0706], ["N", 0.0, 0.0, 0.0706], ["N", 0.1667, 0.3333, 0.0706], ["N", 0.3333, 0.6667, 0.0706], ["N", 0.3333, 0.1667, 0.0706], ["N", 0.5, 0.5, 0.0706], ["N", 0.6667, 0.8333, 0.0706], ["N", 0.5, 0.0, 0.0706], ["N", 0.6667, 0.3333, 0.0706], ["N", 0.8333, 0.6667, 0.0706], ["N", 0.8333, 0.1667, 0.0706], ["Ga", 0.0, 0.5, 0.1133], ["Ga", 0.1667, 0.8333, 0.1133], ["Ga", 0.0, 0.0, 0.1133], ["Ga", 0.1667, 0.3333, 0.1133], ["Ga", 0.3333, 0.6667, 0.1133], ["Ga", 0.3333, 0.1667, 0.1133], ["Ga", 0.5, 0.5, 0.1133], ["Ga", 0.6667, 0.8333, 0.1133], ["Ga", 0.5, 0.0, 0.1133], ["Ga", 0.6667, 0.3333, 0.1133], ["Ga", 0.8333, 0.6667, 0.1133], ["Ga", 0.8333, 0.1667, 0.1133], ["N", 0.1667, 0.6667, 0.1272], ["N", 0.3333, 1.0, 0.1272], ["N", 0.1667, 0.1667, 0.1272], ["N", 0.3333, 0.5, 0.1272], ["N", 0.5, 0.8333, 0.1272], ["N", 0.5, 0.3333, 0.1272], ["N", 0.6667, 0.6667, 0.1272], ["N", 0.8333, 1.0, 0.1272], ["N", 0.6667, 0.1667, 0.1272], ["N", 0.8333, 0.5, 0.1272], ["N", 0.0, 0.8333, 0.1272], ["N", 1.0, 0.3333, 0.1272], ["Ga", 0.1667, 0.6667, 0.1699], ["Ga", 0.3333, 1.0, 0.1699], ["Ga", 0.1667, 0.1667, 0.1699], ["Ga", 0.3333, 0.5, 0.1699], ["Ga", 0.5, 0.8333, 0.1699], ["Ga", 0.5, 0.3333, 0.1699], ["Ga", 0.6667, 0.6667, 0.1699], ["Ga", 0.8333, 1.0, 0.1699], ["Ga", 0.6667, 0.1667, 0.1699], ["Ga", 0.8333, 0.5, 0.1699], ["Ga", 0.0, 0.8333, 0.1699], ["Ga", 1.0, 0.3333, 0.1699], ["N", 0.0, 0.5, 0.1839], ["N", 0.1667, 0.8333, 0.1839], ["N", 0.0, 0.0, 0.1839], ["N", 0.1667, 0.3333, 0.1839], ["N", 0.3333, 0.6667, 0.1839], ["N", 0.3333, 0.1667, 0.1839], ["N", 0.5, 0.5, 0.1839], ["N", 0.6667, 0.8333, 0.1839], ["N", 0.5, 0.0, 0.1839], ["N", 0.6667, 0.3333, 0.1839], ["N", 0.8333, 0.6667, 0.1839], ["N", 0.8333, 0.1667, 0.1839], ["Ga", 0.0, 0.5, 0.2265], ["Ga", 0.1667, 0.8333, 0.2265], ["Ga", 0.0, 0.0, 0.2265], ["Ga", 0.1667, 0.3333, 0.2265], ["Ga", 0.3333, 0.6667, 0.2265], ["Ga", 0.3333, 0.1667, 0.2265], ["Ga", 0.5, 0.5, 0.2265], ["Ga", 0.6667, 0.8333, 0.2265], ["Ga", 0.5, 0.0, 0.2265], ["Ga", 0.6667, 0.3333, 0.2265], ["Ga", 0.8333, 0.6667, 0.2265], ["Ga", 0.8333, 0.1667, 0.2265], ["N", 0.1667, 0.6667, 0.2405], ["N", 0.3333, 1.0, 0.2405], ["N", 0.1667, 0.1667, 0.2405], ["N", 0.3333, 0.5, 0.2405], ["N", 0.5, 0.8333, 0.2405], ["N", 0.5, 0.3333, 0.2405], ["N", 0.6667, 0.6667, 0.2405], ["N", 0.8333, 1.0, 0.2405], ["N", 0.6667, 0.1667, 0.2405], ["N", 0.8333, 0.5, 0.2405], ["N", 0.0, 0.8333, 0.2405], ["N", 1.0, 0.3333, 0.2405], ["H", 0.3333, 1.0, 0.2627], ["H", 0.1667, 0.1667, 0.2627], ["H", 0.3333, 0.5, 0.2627], ["H", 0.5, 0.8333, 0.2627], ["H", 0.6667, 0.6667, 0.2627], ["H", 0.6667, 0.1667, 0.2627], ["H", 0.8333, 0.5, 0.2627], ["H", 0.0, 0.8333, 0.2627], ["H", 1.0, 0.3333, 0.2627], ["Y", 0.1826, 0.6416, 0.8699], ["Y", 0.4488, 0.0304, 0.8544], ["O", 0.6605, 0.3198, 0.6546], ["O", 0.5063, 0.3242, 0.7051], ["Y", 0.5142, 0.8411, 0.9281], ["O", 0.5304, 0.5087, 0.6534], ["O", 0.8754, 0.4017, 0.713], ["O", 0.9177, 0.123, 0.8012], ["Y", 0.8653, 0.9942, 0.9341], ["Y", 0.7008, 0.5041, 0.6782], ["Y", 0.4976, 0.7405, 0.8018], ["O", 0.9631, 0.8924, 0.9046], ["O", 0.163, 0.1586, 0.7978], ["Ta", 0.7607, 0.3823, 0.864], ["Y", 0.0153, 0.5799, 0.7458], ["O", 0.2923, 0.3391, 0.7563], ["O", 0.3163, 0.9272, 0.7112], ["O", 0.2965, 0.0977, 0.8364], ["Y", 0.7142, 0.9948, 0.6778], ["O", 0.293, 0.058, 0.7621], ["O", 0.7002, 0.6266, 0.7201], ["O", 0.6705, 0.8457, 0.9582], ["O", 0.5612, 0.0272, 0.897], ["O", 0.7038, 0.7101, 0.7884], ["Ta", 0.9893, 0.884, 0.6744], ["O", 0.6956, 0.8802, 0.8981], ["O", 0.3937, 0.6418, 0.8965], ["O", 0.7473, 0.3558, 0.9037], ["O", 0.1531, 0.0461, 0.6994], ["O", 0.4084, 0.3933, 0.8371], ["O", 0.6946, 0.3121, 0.96], ["O", 0.9941, 0.8968, 0.8304], ["Y", 0.281, 0.2819, 0.6836], ["O", 0.1815, 0.3492, 0.6521], ["O", 0.9544, 0.5038, 0.8625], ["O", 0.8569, 0.9045, 0.6963], ["O", 0.5286, 0.0004, 0.654], ["O", 0.3295, 0.111, 0.8972], ["O", 0.9945, 0.5272, 0.963], ["Y", 0.4413, 0.8595, 0.7397], ["Y", 0.386, 0.2265, 0.7955], ["Ta", 0.0303, 0.0817, 0.8275], ["Ta", 0.77, 0.2281, 0.7325], ["O", 0.631, 0.9186, 0.7717], ["O", 0.8549, 0.1208, 0.7308], ["O", 0.4798, 0.5022, 0.9595], ["Y", 0.0553, 0.1822, 0.7585], ["O", 0.3404, 0.1449, 0.9569], ["O", 0.3218, 0.5946, 0.8392], ["O", 0.8562, 0.705, 0.6542], ["Y", 0.1607, 0.9644, 0.9296], ["O", 0.0888, 0.433, 0.7614], ["O", 0.6081, 0.681, 0.8512], ["Y", 0.0146, 0.3571, 0.6753], ["O", 0.1481, 0.8656, 0.6513], ["O", 0.4837, 0.0856, 0.8068], ["O", 0.1227, 0.3195, 0.7131], ["Y", 0.2438, 0.8919, 0.8009], ["O", 0.7481, 0.2637, 0.7701], ["Ta", 0.7268, 0.0389, 0.8751], ["Y", 0.8385, 0.8067, 0.8665], ["O", 0.3779, 0.396, 0.8923], ["O", 0.0236, 0.9923, 0.9612], ["O", 0.604, 0.0989, 0.7149], ["O", 0.5925, 0.9433, 0.8406], ["O", 0.2247, 0.6344, 0.7205], ["O", 0.1426, 0.192, 0.8601], ["Y", 0.4899, 0.6635, 0.6748], ["O", 0.6602, 0.8266, 0.6496], ["O", 0.0257, 0.5376, 0.655], ["O", 0.8575, 0.0062, 0.8535], ["O", 0.3534, 0.7962, 0.7844], ["O", 0.0068, 0.0179, 0.6482], ["Y", 0.6947, 0.0947, 0.8024], ["O", 0.1215, 0.7906, 0.7611], ["O", 0.747, 0.2132, 0.8497], ["O", 0.8431, 0.1504, 0.9612], ["Ta", 0.3369, 0.2338, 0.8662], ["O", 0.3244, 0.6706, 0.9583], ["Y", 0.8964, 0.3309, 0.935], ["O", 0.2621, 0.83, 0.8457], ["Ta", 0.2541, 0.4865, 0.7387], ["O", 0.2086, 0.7833, 0.9099], ["O", 0.002, 0.9616, 0.7496], ["O", 0.1482, 0.8093, 0.9626], ["Ta", 0.1578, 0.9394, 0.7337], ["O", 0.5849, 0.4148, 0.7835], ["Y", 0.526, 0.1793, 0.9308], ["Y", 0.5185, 0.4632, 0.7394], ["O", 0.7509, 0.5414, 0.8419], ["O", 0.0317, 0.7654, 0.7066], ["Ta", 0.4316, 0.5513, 0.8625], ["O", 0.4252, 0.6163, 0.7595], ["O", 0.3839, 0.4959, 0.7068], ["O", 0.1384, 0.3436, 0.9594], ["O", 0.8628, 0.1615, 0.9022], ["Ta", 0.7354, 0.5686, 0.801], ["Y", 0.1948, 0.7367, 0.6778], ["Y", 0.3147, 0.4623, 0.9327], ["O", 0.4941, 0.9922, 0.9568], ["Ta", 0.1597, 0.6587, 0.9419], ["O", 0.885, 0.5787, 0.783], ["Y", 0.4743, 0.1324, 0.6791], ["Y", 0.7595, 0.8353, 0.7399], ["O", 0.3442, 0.179, 0.6517], ["O", 0.331, 0.6834, 0.6526], ["O", 0.5786, 0.8253, 0.7107], ["O", 0.1111, 0.5097, 0.9148], ["O", 0.8521, 0.1823, 0.6533], ["O", 0.5426, 0.277, 0.8637]]}, "structure_after_r2scan": {"lattice_angstrom": [[9.567, 5.524, 0.0], [-9.567, 5.524, 0.0], [0.0, 0.0, 45.861]], "sites_fractional": [["Ga", 0.0044, 0.5095, 0.6137], ["Ga", 0.1669, 0.8428, 0.6112], ["Ga", 0.0031, 0.0071, 0.6084], ["Ga", 0.1721, 0.3382, 0.6119], ["Ga", 0.3348, 0.6715, 0.6122], ["Ga", 0.336, 0.17, 0.6117], ["Ga", 0.5066, 0.5009, 0.6122], ["Ga", 0.6674, 0.8338, 0.6099], ["Ga", 0.5055, 0.9998, 0.6131], ["Ga", 0.6662, 0.33, 0.6138], ["Ga", 0.8379, 0.6747, 0.6123], ["Ga", 0.837, 0.1713, 0.6122], ["N", 0.1687, 0.674, 0.5984], ["N", 0.339, 0.0036, 0.5984], ["N", 0.1717, 0.1732, 0.5969], ["N", 0.3397, 0.5055, 0.5987], ["N", 0.5004, 0.8345, 0.5971], ["N", 0.5041, 0.3352, 0.5978], ["N", 0.6707, 0.6683, 0.5974], ["N", 0.8337, 0.0044, 0.5972], ["N", 0.6699, 0.1683, 0.5982], ["N", 0.8341, 0.5031, 0.6], ["N", 0.0005, 0.8376, 0.5965], ["N", 0.0041, 0.3409, 0.599], ["Ga", 0.1669, 0.6674, 0.5557], ["Ga", 0.3347, 0.0006, 0.5557], ["Ga", 0.1683, 0.1683, 0.5548], ["Ga", 0.3347, 0.501, 0.5558], ["Ga", 0.4995, 0.8337, 0.5551], ["Ga", 0.5009, 0.3337, 0.5555], ["Ga", 0.6672, 0.6665, 0.5552], ["Ga", 0.8328, 0.0009, 0.5549], ["Ga", 0.6668, 0.1669, 0.5558], ["Ga", 0.8331, 0.5, 0.5564], ["Ga", 0.9997, 0.833, 0.5546], ["Ga", 0.0005, 0.3346, 0.5559], ["N", 0.0, 0.5, 0.5412], ["N", 0.1667, 0.8333, 0.5412], ["N", 0.0, 0.0, 0.5412], ["N", 0.1667, 0.3333, 0.5412], ["N", 0.3333, 0.6667, 0.5412], ["N", 0.3333, 0.1667, 0.5412], ["N", 0.5, 0.5, 0.5412], ["N", 0.6667, 0.8333, 0.5412], ["N", 0.5, 0.0, 0.5412], ["N", 0.6667, 0.3333, 0.5412], ["N", 0.8333, 0.6667, 0.5412], ["N", 0.8333, 0.1667, 0.5412], ["Ga", 0.0, 0.5, 0.4985], ["Ga", 0.1667, 0.8333, 0.4985], ["Ga", 0.0, 0.0, 0.4985], ["Ga", 0.1667, 0.3333, 0.4985], ["Ga", 0.3333, 0.6667, 0.4985], ["Ga", 0.3333, 0.1667, 0.4985], ["Ga", 0.5, 0.5, 0.4985], ["Ga", 0.6667, 0.8333, 0.4985], ["Ga", 0.5, 0.0, 0.4985], ["Ga", 0.6667, 0.3333, 0.4985], ["Ga", 0.8333, 0.6667, 0.4985], ["Ga", 0.8333, 0.1667, 0.4985], ["N", 0.1667, 0.6667, 0.4846], ["N", 0.3333, 1.0, 0.4846], ["N", 0.1667, 0.1667, 0.4846], ["N", 0.3333, 0.5, 0.4846], ["N", 0.5, 0.8333, 0.4846], ["N", 0.5, 0.3333, 0.4846], ["N", 0.6667, 0.6667, 0.4846], ["N", 0.8333, 1.0, 0.4846], ["N", 0.6667, 0.1667, 0.4846], ["N", 0.8333, 0.5, 0.4846], ["N", 0.0, 0.8333, 0.4846], ["N", 1.0, 0.3333, 0.4846], ["Ga", 0.1667, 0.6667, 0.4419], ["Ga", 0.3333, 1.0, 0.4419], ["Ga", 0.1667, 0.1667, 0.4419], ["Ga", 0.3333, 0.5, 0.4419], ["Ga", 0.5, 0.8333, 0.4419], ["Ga", 0.5, 0.3333, 0.4419], ["Ga", 0.6667, 0.6667, 0.4419], ["Ga", 0.8333, 1.0, 0.4419], ["Ga", 0.6667, 0.1667, 0.4419], ["Ga", 0.8333, 0.5, 0.4419], ["Ga", 0.0, 0.8333, 0.4419], ["Ga", 1.0, 0.3333, 0.4419], ["N", 0.0, 0.5, 0.4279], ["N", 0.1667, 0.8333, 0.4279], ["N", 0.0, 0.0, 0.4279], ["N", 0.1667, 0.3333, 0.4279], ["N", 0.3333, 0.6667, 0.4279], ["N", 0.3333, 0.1667, 0.4279], ["N", 0.5, 0.5, 0.4279], ["N", 0.6667, 0.8333, 0.4279], ["N", 0.5, 0.0, 0.4279], ["N", 0.6667, 0.3333, 0.4279], ["N", 0.8333, 0.6667, 0.4279], ["N", 0.8333, 0.1667, 0.4279], ["Ga", 0.0, 0.5, 0.3853], ["Ga", 0.1667, 0.8333, 0.3853], ["Ga", 0.0, 0.0, 0.3853], ["Ga", 0.1667, 0.3333, 0.3853], ["Ga", 0.3333, 0.6667, 0.3853], ["Ga", 0.3333, 0.1667, 0.3853], ["Ga", 0.5, 0.5, 0.3853], ["Ga", 0.6667, 0.8333, 0.3853], ["Ga", 0.5, 0.0, 0.3853], ["Ga", 0.6667, 0.3333, 0.3853], ["Ga", 0.8333, 0.6667, 0.3853], ["Ga", 0.8333, 0.1667, 0.3853], ["N", 0.1667, 0.6667, 0.3713], ["N", 0.3333, 1.0, 0.3713], ["N", 0.1667, 0.1667, 0.3713], ["N", 0.3333, 0.5, 0.3713], ["N", 0.5, 0.8333, 0.3713], ["N", 0.5, 0.3333, 0.3713], ["N", 0.6667, 0.6667, 0.3713], ["N", 0.8333, 1.0, 0.3713], ["N", 0.6667, 0.1667, 0.3713], ["N", 0.8333, 0.5, 0.3713], ["N", 0.0, 0.8333, 0.3713], ["N", 1.0, 0.3333, 0.3713], ["H", 0.3333, 1.0, 0.3491], ["H", 0.1667, 0.1667, 0.3491], ["H", 0.3333, 0.5, 0.3491], ["H", 0.5, 0.8333, 0.3491], ["H", 0.6667, 0.6667, 0.3491], ["H", 0.6667, 0.1667, 0.3491], ["H", 0.8333, 0.5, 0.3491], ["H", 0.0, 0.8333, 0.3491], ["H", 1.0, 0.3333, 0.3491], ["Ga", 0.9959, 0.4978, 0.003], ["Ga", 0.1654, 0.8314, 0.0022], ["Ga", 0.0031, 0.0004, 0.0001], ["Ga", 0.1585, 0.3292, 0.9983], ["Ga", 0.3333, 0.6629, 0.0016], ["Ga", 0.3319, 0.1633, 0.9965], ["Ga", 0.4955, 0.4946, 0.9975], ["Ga", 0.6664, 0.8331, 0.9981], ["Ga", 0.4974, 0.997, 0.9972], ["Ga", 0.6652, 0.3258, 0.9984], ["Ga", 0.8307, 0.6645, 0.0075], ["Ga", 0.8294, 0.16, 0.0001], ["N", 0.1668, 0.6639, 0.0147], ["N", 0.3326, 0.9982, 0.0134], ["N", 0.169, 0.1677, 0.0131], ["N", 0.3295, 0.4958, 0.0137], ["N", 0.4991, 0.8313, 0.0129], ["N", 0.4995, 0.3299, 0.0122], ["N", 0.6626, 0.6644, 0.0131], ["N", 0.8336, 0.995, 0.014], ["N", 0.6625, 0.1592, 0.0139], ["N", 0.8279, 0.496, 0.0148], ["N", 0.9988, 0.8311, 0.0151], ["N", 0.9941, 0.3304, 0.0145], ["Ga", 0.1674, 0.6665, 0.0573], ["Ga", 0.335, 0.0016, 0.0559], ["Ga", 0.1683, 0.1678, 0.0557], ["Ga", 0.3324, 0.4986, 0.0561], ["Ga", 0.5003, 0.8344, 0.056], ["Ga", 0.4995, 0.3324, 0.0552], ["Ga", 0.6635, 0.6664, 0.0567], ["Ga", 0.8333, 0.9995, 0.0563], ["Ga", 0.6658, 0.1652, 0.0561], ["Ga", 0.8317, 0.4973, 0.0577], ["Ga", 0.0012, 0.8351, 0.0578], ["Ga", 0.9996, 0.3319, 0.0567], ["N", 0.0, 0.5, 0.0706], ["N", 0.1667, 0.8333, 0.0706], ["N", 0.0, 0.0, 0.0706], ["N", 0.1667, 0.3333, 0.0706], ["N", 0.3333, 0.6667, 0.0706], ["N", 0.3333, 0.1667, 0.0706], ["N", 0.5, 0.5, 0.0706], ["N", 0.6667, 0.8333, 0.0706], ["N", 0.5, 0.0, 0.0706], ["N", 0.6667, 0.3333, 0.0706], ["N", 0.8333, 0.6667, 0.0706], ["N", 0.8333, 0.1667, 0.0706], ["Ga", 0.0, 0.5, 0.1133], ["Ga", 0.1667, 0.8333, 0.1133], ["Ga", 0.0, 0.0, 0.1133], ["Ga", 0.1667, 0.3333, 0.1133], ["Ga", 0.3333, 0.6667, 0.1133], ["Ga", 0.3333, 0.1667, 0.1133], ["Ga", 0.5, 0.5, 0.1133], ["Ga", 0.6667, 0.8333, 0.1133], ["Ga", 0.5, 0.0, 0.1133], ["Ga", 0.6667, 0.3333, 0.1133], ["Ga", 0.8333, 0.6667, 0.1133], ["Ga", 0.8333, 0.1667, 0.1133], ["N", 0.1667, 0.6667, 0.1272], ["N", 0.3333, 1.0, 0.1272], ["N", 0.1667, 0.1667, 0.1272], ["N", 0.3333, 0.5, 0.1272], ["N", 0.5, 0.8333, 0.1272], ["N", 0.5, 0.3333, 0.1272], ["N", 0.6667, 0.6667, 0.1272], ["N", 0.8333, 1.0, 0.1272], ["N", 0.6667, 0.1667, 0.1272], ["N", 0.8333, 0.5, 0.1272], ["N", 0.0, 0.8333, 0.1272], ["N", 1.0, 0.3333, 0.1272], ["Ga", 0.1667, 0.6667, 0.1699], ["Ga", 0.3333, 1.0, 0.1699], ["Ga", 0.1667, 0.1667, 0.1699], ["Ga", 0.3333, 0.5, 0.1699], ["Ga", 0.5, 0.8333, 0.1699], ["Ga", 0.5, 0.3333, 0.1699], ["Ga", 0.6667, 0.6667, 0.1699], ["Ga", 0.8333, 1.0, 0.1699], ["Ga", 0.6667, 0.1667, 0.1699], ["Ga", 0.8333, 0.5, 0.1699], ["Ga", 0.0, 0.8333, 0.1699], ["Ga", 1.0, 0.3333, 0.1699], ["N", 0.0, 0.5, 0.1839], ["N", 0.1667, 0.8333, 0.1839], ["N", 0.0, 0.0, 0.1839], ["N", 0.1667, 0.3333, 0.1839], ["N", 0.3333, 0.6667, 0.1839], ["N", 0.3333, 0.1667, 0.1839], ["N", 0.5, 0.5, 0.1839], ["N", 0.6667, 0.8333, 0.1839], ["N", 0.5, 0.0, 0.1839], ["N", 0.6667, 0.3333, 0.1839], ["N", 0.8333, 0.6667, 0.1839], ["N", 0.8333, 0.1667, 0.1839], ["Ga", 0.0, 0.5, 0.2265], ["Ga", 0.1667, 0.8333, 0.2265], ["Ga", 0.0, 0.0, 0.2265], ["Ga", 0.1667, 0.3333, 0.2265], ["Ga", 0.3333, 0.6667, 0.2265], ["Ga", 0.3333, 0.1667, 0.2265], ["Ga", 0.5, 0.5, 0.2265], ["Ga", 0.6667, 0.8333, 0.2265], ["Ga", 0.5, 0.0, 0.2265], ["Ga", 0.6667, 0.3333, 0.2265], ["Ga", 0.8333, 0.6667, 0.2265], ["Ga", 0.8333, 0.1667, 0.2265], ["N", 0.1667, 0.6667, 0.2405], ["N", 0.3333, 1.0, 0.2405], ["N", 0.1667, 0.1667, 0.2405], ["N", 0.3333, 0.5, 0.2405], ["N", 0.5, 0.8333, 0.2405], ["N", 0.5, 0.3333, 0.2405], ["N", 0.6667, 0.6667, 0.2405], ["N", 0.8333, 1.0, 0.2405], ["N", 0.6667, 0.1667, 0.2405], ["N", 0.8333, 0.5, 0.2405], ["N", 0.0, 0.8333, 0.2405], ["N", 1.0, 0.3333, 0.2405], ["H", 0.3333, 1.0, 0.2627], ["H", 0.1667, 0.1667, 0.2627], ["H", 0.3333, 0.5, 0.2627], ["H", 0.5, 0.8333, 0.2627], ["H", 0.6667, 0.6667, 0.2627], ["H", 0.6667, 0.1667, 0.2627], ["H", 0.8333, 0.5, 0.2627], ["H", 0.0, 0.8333, 0.2627], ["H", 1.0, 0.3333, 0.2627], ["Y", 0.1695, 0.6284, 0.8695], ["Y", 0.4363, 0.0192, 0.8547], ["O", 0.655, 0.3141, 0.654], ["O", 0.5, 0.3179, 0.7049], ["Y", 0.5088, 0.8344, 0.9282], ["O", 0.5298, 0.5054, 0.6527], ["O", 0.8671, 0.3911, 0.7128], ["O", 0.9086, 0.1107, 0.8006], ["Y", 0.8594, 0.9908, 0.9339], ["Y", 0.6945, 0.4961, 0.6782], ["Y", 0.4928, 0.7324, 0.8019], ["O", 0.9566, 0.8894, 0.9043], ["O", 0.1525, 0.1422, 0.7974], ["Ta", 0.7484, 0.3727, 0.8637], ["Y", 0.0057, 0.5674, 0.7459], ["O", 0.2856, 0.3307, 0.7567], ["O", 0.31, 0.9157, 0.7109], ["O", 0.2839, 0.0858, 0.8365], ["Y", 0.7055, 0.9893, 0.6778], ["O", 0.2868, 0.0479, 0.7617], ["O", 0.6864, 0.6205, 0.7183], ["O", 0.6669, 0.8425, 0.958], ["O", 0.5509, 0.0175, 0.8968], ["O", 0.6919, 0.699, 0.7866], ["Ta", 0.9839, 0.8753, 0.6746], ["O", 0.6884, 0.8724, 0.8978], ["O", 0.3878, 0.6362, 0.8961], ["O", 0.7331, 0.3476, 0.9035], ["O", 0.1491, 0.0355, 0.6993], ["O", 0.3955, 0.3829, 0.8369], ["O", 0.6874, 0.3081, 0.9596], ["O", 0.9772, 0.8822, 0.8304], ["Y", 0.2712, 0.2706, 0.6836], ["O", 0.1758, 0.343, 0.6521], ["O", 0.9428, 0.4912, 0.8623], ["O", 0.8499, 0.8965, 0.6956], ["O", 0.5245, 0.9985, 0.6532], ["O", 0.322, 0.102, 0.8969], ["O", 0.9876, 0.5223, 0.9627], ["Y", 0.4311, 0.8452, 0.7402], ["Y", 0.3779, 0.2154, 0.7956], ["Ta", 0.0197, 0.0688, 0.8272], ["Ta", 0.7636, 0.2181, 0.7327], ["O", 0.6224, 0.9102, 0.7716], ["O", 0.8476, 0.1099, 0.7308], ["O", 0.4786, 0.501, 0.9588], ["Y", 0.0479, 0.1712, 0.7586], ["O", 0.3346, 0.1406, 0.9567], ["O", 0.3073, 0.5808, 0.839], ["O", 0.8518, 0.6984, 0.6538], ["Y", 0.1522, 0.9577, 0.9292], ["O", 0.0776, 0.4205, 0.761], ["O", 0.5951, 0.6725, 0.8489], ["Y", 0.0088, 0.3501, 0.6757], ["O", 0.1438, 0.8564, 0.6511], ["O", 0.4725, 0.0739, 0.807], ["O", 0.115, 0.3073, 0.7133], ["Y", 0.2361, 0.8806, 0.8008], ["O", 0.7368, 0.2523, 0.7701], ["Ta", 0.7171, 0.0316, 0.8748], ["Y", 0.8252, 0.7982, 0.8674], ["O", 0.366, 0.3871, 0.8919], ["O", 0.0167, 0.987, 0.9608], ["O", 0.6017, 0.0933, 0.7135], ["O", 0.5837, 0.9353, 0.8406], ["O", 0.2131, 0.6199, 0.72], ["O", 0.1323, 0.1828, 0.8595], ["Y", 0.4883, 0.6551, 0.6754], ["O", 0.6532, 0.8218, 0.6494], ["O", 0.0236, 0.5299, 0.6545], ["O", 0.848, 0.9994, 0.8533], ["O", 0.3466, 0.7858, 0.7849], ["O", 0.0051, 0.0098, 0.6481], ["Y", 0.6858, 0.086, 0.8024], ["O", 0.117, 0.7781, 0.7607], ["O", 0.7379, 0.2048, 0.8495], ["O", 0.8383, 0.1489, 0.9607], ["Ta", 0.3262, 0.2245, 0.8659], ["O", 0.3197, 0.6667, 0.9578], ["Y", 0.8864, 0.3267, 0.9343], ["O", 0.2514, 0.8173, 0.8455], ["Ta", 0.2451, 0.475, 0.7387], ["O", 0.1938, 0.7728, 0.9093], ["O", 0.9958, 0.9505, 0.7489], ["O", 0.1447, 0.805, 0.9624], ["Ta", 0.1516, 0.928, 0.7337], ["O", 0.5761, 0.4065, 0.7836], ["Y", 0.5181, 0.1718, 0.9308], ["Y", 0.5111, 0.4562, 0.7395], ["O", 0.7412, 0.5327, 0.8421], ["O", 0.0247, 0.7565, 0.7062], ["Ta", 0.4204, 0.5421, 0.862], ["O", 0.417, 0.6102, 0.7587], ["O", 0.3737, 0.4842, 0.7066], ["O", 0.1366, 0.3397, 0.9594], ["O", 0.8532, 0.1557, 0.9018], ["Ta", 0.7253, 0.5613, 0.8011], ["Y", 0.1906, 0.7276, 0.6777], ["Y", 0.3103, 0.4579, 0.9326], ["O", 0.4895, 0.9872, 0.9568], ["Ta", 0.153, 0.6527, 0.9416], ["O", 0.8713, 0.5685, 0.7821], ["Y", 0.4668, 0.1247, 0.6792], ["Y", 0.7523, 0.8294, 0.7393], ["O", 0.3399, 0.1747, 0.6513], ["O", 0.3312, 0.6789, 0.6527], ["O", 0.5717, 0.8187, 0.7105], ["O", 0.1049, 0.5025, 0.9147], ["O", 0.8487, 0.176, 0.653], ["O", 0.5315, 0.2672, 0.862]]}, "definitions": "The barrier for holes is the channel's valence edge less the insulator's, and that for electrons is the insulator's conduction edge less the channel's. By our own rule, the glass's valence edge passes over one filled level for every 20 anions, which in oxides usually puts it 0.2 to 0.7 eV under the highest, and with nitrogen can put it further. Its conduction edge passes over up to as many empty levels that are spread over fewer than ten atoms.", "run_times": ["r²SCAN and HSE06 on the channel's crystal (4 atoms): 11 s on 16 vCPUs (Intel Xeon).", "melt, quench and vibrations of the glass with PET-MAD, 6 runs (101 atoms): 1,270 to 1,423 s each on 4 vCPUs (AMD EPYC).", "r²SCAN relaxation of the glass in the DFT code, 6 runs (101 atoms): 115 to 1,038 s each on 16 vCPUs (AMD EPYC, Intel Xeon).", "levels of the glass in the DFT code, once with HSE06 and twice with dielectric-dependent PBE0, 6 runs (101 atoms): 307 to 433 s each on 16 vCPUs (Intel Xeon).", "melt and quench of the insulator on the channel with PET-MAD, 10 runs (278 atoms): 794 to 2,081 s each on 16 vCPUs (AMD EPYC, Intel Xeon).", "r²SCAN relaxation of the stack in the DFT code, 10 runs (368 atoms): 452 to 675 s each on 16 vCPUs (AMD EPYC, Intel Xeon)."]}